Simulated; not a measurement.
{"formula": "HfZrSi2", "space_group": "Pmn2_1", "property": "optical response and colour of a metal", "method": {"name": "r²SCAN", "program": "dft", "known_error": "In our tests on 21 metals, its reflectance near 633 nm missed the measured one by 4 percentage points in the median, but by 19 to 28 in copper, TiN and AuAl₂, and in an earlier test by 38 in VN."}, "notes": ["The spectrum is that of independent particles, without local fields or spin–orbit coupling. The free electrons' damping isn't calculated, but taken as 0.1 eV. The transitions between bands are smeared by 0.1 eV, and their lifetimes, which would smooth peaks and dips, are left out.", "A reflectance is a flat surface's at normal incidence, and the colour is that of its mirror reflection in daylight. They and ε are means over polarisations. The film is free-standing and has that mean ε, and the sunlight is AM1.5G. The sphere is far smaller than the wavelength, and a value for a range is a mean over photon energy.", "The lowest plasmon is taken as the first energy at which ε₁ rises through zero with an ε₂ under 2, or under 5 if that zero is sharp. The strongest peak of energy loss can lie far higher. Over 8 eV ε₁ often grazes zero, so the plasmon can be many eV wide, and another zero could have counted. Its energy hasn't been tested against measurement."], "structure": {"cell": {"a": 3.78, "b": 6.941, "c": 5.272}, "sites": [["Hf", "2a", 0, 0.0742, 0], ["Zr", "2a", 0, 0.5751, 0.2495], ["Si", "2a", 0, 0.2045, 0.5131], ["Si", "2a", 0, 0.7095, 0.7366]], "relaxed_in": "r²SCAN", "starting_structure": "a calculated one from the Open Quantum Materials Database"}, "values": {"unscreened_plasma_energy_of_free_electrons_eV": 2.88, "polarisation_of_plasmon_and_onset": "none, as they are those of the mean ε", "lowest_plasmon_eV": 18.43, "interband_onset_eV": null, "reflectance_percent": {"450 nm": 43, "550 nm": 48, "633 nm": 53, "650 nm": 53}, "permittivity_at_633_nm": {"ε1": 0.74, "ε2": 19}, "interband_ε2": {"0.5 eV": 62, "0.75 eV": 48, "1 eV": 38, "1.25 eV": 31, "1.5 eV": 27, "2 eV": 19, "3 eV": 15, "5 eV": 12}, "colour_CIELAB": {"L*": 75, "a*": 2, "b*": 5, "C*": 6}, "sunlight_absorbed_by_an_opaque_piece_percent": 45, "daylight_through_a_10_nm_film_percent": 27, "width_of_hyperbolic_range_eV": 0.0, "absorption_of_a_small_sphere_in_water_um2_per_um3": {"400 to 700 nm": 14, "700 to 1350 nm": 4.8}, "mean_interband_ε2_from_800_to_2500_nm": 40}, "ground_state": {"method": "r²SCAN", "program": "dft", "energy_above_hull_meV_per_atom": 1, "magnetic_order": "none"}, "notes_on_the_results": {"notes": ["The mean ε₁ first rises through zero at 0.39 eV, but with an ε₂ of 77 that is too damped to count as a plasmon. The lowest zero that is sharp, or has little loss, is the plasmon at 18.43 eV.", "The mean ε₂ of the transitions between bands is already over 1 at 0.3 eV, the lowest energy that is looked at, so no onset is given. A clear window, in which it stays under 1 just above the plasmon, is looked for only where the plasmon lies under 5 eV.", "At 633 nm, by axis, ε is −0.25 + 19i along a, 1.1 + 19i along b and 1.4 + 20i along c.", "The absorption of a small sphere of it in water has no strong, clear peak between 0.5 and 5 eV, but rises to 43 μm² per μm³ by 5 eV. The sphere's plasmon needs ε₁ near −3.5 and a small ε₂.", "From 5.26 eV to 6.15 eV, ε₁ is negative for one polarisation and positive for another, and that is the widest of several such stretches. But to count as hyperbolic it has to be larger in size than ε₂ in both, and no such range is 0.05 eV wide. Within that stretch it comes nearest at 5.44 eV, where ε is 0.30 + 11i along a, −1.0 + 11i along b and 0.74 + 11i along c."]}, "run_times": {"this_property": ["r²SCAN single point with independent-particle optics (8 atoms, 432 k-points, 216-point k-mesh for the optics, 109 bands, k·p interpolation between the k-points): 2.1 min on 4 vCPUs (Intel Xeon)."]}}